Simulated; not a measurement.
{"formula": "NiFeCr4S8", "space_group": "F-43m", "property": "electric field gradients and quadrupole couplings", "method": {"name": "r²SCAN", "program": "our DFT code", "known_error": "In our tests on 74 crystals, none a known magnet or with a U, 83 quadrupole couplings lay typically 10% from the measured ones, but small ones can be far off, and in four salts with nearly degenerate d orbitals Fe's Mössbauer splittings were mostly 1.6 to 3 times too large."}, "notes": ["The gradients are for atoms at rest. Vzz is the tensor's principal value of largest size. A coupling is the size of eQVzz/h, for the isotope's tabulated quadrupole moment Q (Stone, IAEA, INDC(NDS)-0833, 2021). A site's number counts its element's sites in the structure's order.", "The gradient at Ni is less sure than the known error says. In our repeats of gradients over 0.3 × 10²¹ V/m² that passed our other checks, our DFT code's and VASP's sizes differed by over a quarter at 17 of 48 sites of Ni and 12 of 44 of Ir, against 4% of all others.", "The gradients are those of the magnetic state, whose order, uneven filling of the orbitals or slight distortion can give a site a gradient or an asymmetry that the structure's symmetry forbids. Where it makes a site's atoms differ, the largest is given. An NQR line leaves out the hyperfine field of that order, which would split it.", "The remaining notes are on the crystal's structure and ground state.", "r²SCAN can give a metal moments that are too large, or that the real one lacks, and can choose the wrong order."], "caution": "Some of these results are doubtful; see the notes after them.", "structure": {"cell": {"a": 9.885}, "sites": [["Ni", "4a", 0, 0, 0], ["Fe", "4c", 0.25, 0.25, 0.25], ["Cr", "16e", 0.6267, 0.6267, 0.6267], ["S", "16e", 0.3827, 0.3827, 0.3827], ["S", "16e", 0.8682, 0.8682, 0.8682]], "relaxed_in": "r²SCAN", "starting_structure": "a calculated one from the Materials Project"}, "values": {"sites": {"Ni": {"Vzz_1e21_V_per_m2": -13.9, "asymmetry": 0.0, "isotope": "61Ni", "quadrupole_coupling_size_MHz": 54.3, "highest_NQR_line_MHz": 27.2}, "Fe": {"Vzz_1e21_V_per_m2": 1.78, "asymmetry": 0.0}, "Cr": {"Vzz_1e21_V_per_m2": -0.6, "asymmetry": 0.2, "isotope": "53Cr", "quadrupole_coupling_size_MHz": 2.18, "highest_NQR_line_MHz": 1.1}, "S1": {"Vzz_1e21_V_per_m2": 1.88, "asymmetry": 0.09, "Vzz_axis": "along ⟨111⟩ (towards a neighbouring Fe)", "isotope": "33S", "quadrupole_coupling_size_MHz": 3.16, "highest_NQR_line_MHz": 1.58}, "S2": {"Vzz_1e21_V_per_m2": 1.35, "asymmetry": 0.45, "Vzz_axis": "towards a neighbouring Ni", "isotope": "33S", "quadrupole_coupling_size_MHz": 2.26, "highest_NQR_line_MHz": 1.17}}}, "ground_state": {"method": "r²SCAN", "program": "our DFT code", "energy_above_hull_meV_per_atom": 0, "magnetic_order": "ferrimagnetic"}, "notes_on_the_results": {"notes": ["By Löwdin's projections, S1's p orbital along the axis of Vzz holds 1.58 electrons, and the two across it 1.61 each on average; S2's p orbital along the axis of Vzz holds 1.57 electrons, and the two across it 1.57 each on average. These counts move charge from anions to cations, so they compare only between sites with like neighbours, and to about 0.03 electron. In our tests an imbalance of under 0.2 electron followed the gradient poorly.", "At Ni, Fe and Cr, a coarser mesh of k-points may change the gradient by up to a quarter, or by 0.04 × 10²¹ V/m² where it is small.", "The remaining notes are on the crystal's structure and ground state.", "A distortion to a lower symmetry strains the crystal by up to 2.0% and shifts atoms by up to 0.07 Å, which is averaged out in the structure that is given.", "The ground state's bands, in r²SCAN, touch or overlap only slightly, and that functional can close a real gap."]}, "run_times": {"this_property": ["Our DFT code, r²SCAN single point with electric field gradients, 2 runs (14 atoms, spin-polarised): 39 s (7×7×7 k-mesh) and 63 s (9×9×9 k-mesh) on 16 vCPUs (AMD EPYC).", "Our DFT code, r²SCAN single point (14 atoms, 7×7×7 k-mesh, spin-polarised): 48 s on 16 vCPUs (AMD EPYC).", "Together these used 40 vCPU-minutes."]}}